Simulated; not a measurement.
{"formula": "Y3AgAu2", "space_group": "P4/mmm", "property": "electric field gradients and quadrupole couplings", "method": {"name": "r²SCAN", "program": "dft", "known_error": "These runs use's own PAW data, which differ from the ground state's."}, "notes": ["The gradients are for atoms at rest. Vzz is the tensor's principal value of largest size. A coupling is the size of eQVzz/h, for the isotope's tabulated quadrupole moment Q (Stone, IAEA, INDC(NDS)-0833, 2021). A site's number counts its element's sites in the structure's order.", "Spin–orbit coupling is left out, which can move the gradients at and beside Au. In our tests it moved some heavy elements' by next to nothing, and Bi's in Bi₂Se₃ by over half."], "caution": "Some of these results are doubtful; see the notes after them.", "structure": {"cell": {"a": 3.599, "c": 10.786}, "sites": [["Y", "1a", 0, 0, 0], ["Y", "2g", 0, 0, 0.3288], ["Ag", "1d", 0.5, 0.5, 0.5], ["Au", "2h", 0.5, 0.5, 0.1677]], "relaxed_in": "r²SCAN", "starting_structure": "a calculated one from the Alexandria database"}, "values": {"sites": {"Y1": {"Vzz_1e21_V_per_m2": 0.41, "asymmetry": 0.0}, "Y2": {"Vzz_1e21_V_per_m2": -0.11, "asymmetry": 0.0}, "Ag": {"Vzz_1e21_V_per_m2": 1.73, "asymmetry": 0.0}, "Au": {"Vzz_1e21_V_per_m2": -1.87, "asymmetry": 0.0, "Vzz_axis": "along c", "isotope": "197Au", "quadrupole_coupling_size_MHz": 24.8, "highest_NQR_line_MHz": 12.4}}}, "ground_state": {"method": "r²SCAN", "program": "dft", "energy_above_hull_meV_per_atom": 23, "magnetic_order": "none"}, "notes_on_the_results": {"notes": ["At Au, a coarser mesh of k-points changes the gradient by 24%.", "By Löwdin's projections in the DFT code, Au's d orbitals hold 9.59 electrons, and dxy + dx²−y² − (dxz + dyz)/2 − dz² is 0.00, with z along the axis of Vzz. These counts move charge from anions to cations, so they compare only between sites with like neighbours, and to about 0.03 electron. A positive imbalance makes Vzz more positive, but uneven p orbitals, which aren't counted, often outweigh it.", "The gradient at Au is less sure than the known error says. Those of linear gold(I) were 11 to 38% too small, and those of square-planar gold(III) up to 1.9 mm/s off, most of all where the measured one is near zero.", "At Y1, Y2 and Ag, a coarser mesh of k-points may change the gradient by up to a quarter, or by 0.04 × 10²¹ V/m² where it is small."]}, "run_times": {"this_property": ["r²SCAN single point with electric field gradients (6 atoms, 2,890 k-points): 43 s on 4 vCPUs (Intel Xeon).", "r²SCAN single point with electric field gradients on a coarser k-mesh as a check (6 atoms, 1,296 k-points): 23 s on 4 vCPUs (Intel Xeon).", "r²SCAN single point (6 atoms, 588 k-points): 21 s on 4 vCPUs (AMD EPYC).", "Together these used 5.8 vCPU-minutes."]}}